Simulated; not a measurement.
{"title": "Ir dissolved in ZrSi₂", "series": ["Guests in ZrSi₂, between the sites", "Guests in ZrSi₂, on the Si site", "Guests in ZrSi₂, on the Zr site", "Ir in silicides, between the sites", "Ir in silicides, on a metal's site", "Ir in silicides, on a non-metal's site"], "method": "Plane-wave PAW DFT in our DFT code, in a neutral periodic cell of the ideal crystal, of fixed size, at 0 K, with no zero-point energy or spin–orbit coupling. The learned potentials PET-MAD-S 1.6 and PET-OMat-S 1.0 proposed starting structures, and give none of the values. r²SCAN relaxed them with quicker settings: a 2×2×2 k-mesh, a smearing of 0.2 eV, coarser grids, larger cores for a host's late metals, and plane waves that fade out around 390 eV. r²SCAN's energies are single points at those structures, on a 5×5×5 mesh (interpolated from a coarser one) with that cutoff at 570 eV and a search for lower electronic and magnetic states, and are extrapolated from a smearing of 0.1 eV to none. PBEsol, RPBE and optB86b-vdW gave single points on the coarse mesh, with spin only where r²SCAN has moments and with those structures stretched to each one's own lattice, and take r²SCAN's correction for the mesh.", "definitions": "A solution energy is that of putting one guest atom in the crystal, and is positive where that costs energy. The guest comes from face-centred cubic Ir. A removed host atom goes to a reservoir at either of two limits. Each is where the host meets that pure element (hexagonal close-packed Zr; diamond-cubic Si) or, if that comes first, where the other element's vacancies cost nothing. Each method has its own limits, which are named as in r²SCAN. These are outer bounds, which ignore antisites, the host's other compounds and any that the guest would form. A relaxation volume is by how much the defect would swell the crystal at a fixed shape (which the bulk modulus also assumes), from the cell's pressure. The strain energy is roughly what that swelling would take off the solution energy, and hasn't been taken off. A route's highest saddle includes the making of any vacancy, and so is its activation energy in equilibrium, along its easiest direction. Routes and sites that aren't listed aren't compared, and may be lower.", "known_errors": "These solution energies haven't been checked against measurements. Interstitials' barriers in compounds haven't been checked against measurements. In compounds, activation energies were on average 51% off the measured ones, and 9 of 10 were too high. That misses our mark for the values. In tests, a final mesh 1.6 times as dense moved 9 solution energies by 0.03 eV on average (0.9% of their size, and 0.06 eV at most). Cells of twice the size moved 15 solution energies by 0.05 eV on average (1.4% of their size, and 0.19 eV at most). VASP in our DFT code's place moved 9 solution energies by 0.01 eV on average (0.3% of their size, and 0.03 eV at most).", "doubts": ["Some of these results are doubtful; see the notes after them."], "host": {"name": "ZrSi₂", "structure": "ZrSi₂ type (C49)", "space_group": "Cmcm (63)", "r²SCAN lattice constants, Å": [3.688, 14.868, 3.666], "r²SCAN bulk modulus, GPa": 133, "supercell": "120 sites, at least 13.93 Å from their images", "formation energy, eV per atom": {"r²SCAN": -0.66, "PBEsol": -0.76, "RPBE": -0.63, "optB86b-vdW": -0.67}, "r²SCAN mean Bader charges, e": {"Zr": 1.44, "Si": -0.72}, "r²SCAN chemical potentials, in eV from the pure elements'": {"Zr-rich (where Si vacancies cost nothing)": {"Zr": -0.4, "Si": -0.79}, "Si-rich": {"Zr": -1.99, "Si": 0.0}}}, "sites": {"on the Zr site": {"solution energy, eV": {"against pure Zr": {"r²SCAN": 2.46, "PBEsol": 2.68, "RPBE": 2.32, "optB86b-vdW": 2.56}, "Zr-rich (where Si vacancies cost nothing)": {"r²SCAN": 2.06, "PBEsol": 2.68, "RPBE": 2.1, "optB86b-vdW": 2.56}, "Si-rich": {"r²SCAN": 0.48, "PBEsol": 0.4, "RPBE": 0.44, "optB86b-vdW": 0.55}}, "agreement": "r²SCAN, PBEsol, RPBE and optB86b-vdW put its value against pure Zr from 2.32 to 2.68 eV, a spread of 15% of r²SCAN's value.", "in r²SCAN": {"guest's nearest atoms' distances, Å": {"Si": [2.36, 2.37, 2.37, 2.38, 2.79, 2.82, 2.86, 2.88]}, "guest's Bader charge, e": -1.97, "guest's Bader volume, Å³": 23.3, "guest's moment, μB": 0.0, "relaxation volume, Å³": -2.1, "those distances in the perfect crystal, Å": {"Si": [2.72, 2.72, 2.72, 2.72, 2.82, 2.82, 2.82, 2.82, 2.98, 2.98]}, "guest's distance from the site, Å": 0.87, "largest move of a host atom, Å": 0.29, "strain energy of the fixed cell, eV": 0.0, "atoms around the guest (x y z from it, Å)": "Si -0.01 -1.40 1.90; Si 1.92 -1.39 -0.03; Si -1.93 -1.38 -0.03; Si -0.01 -1.38 -1.94; Si 1.61 1.60 1.64; Si -1.64 1.60 1.64; Si 1.62 1.61 -1.72; Si -1.65 1.61 -1.73"}}, "on the Si site": {"solution energy, eV": {"against pure Si": {"r²SCAN": -0.27, "PBEsol": 0.02, "RPBE": -0.22, "optB86b-vdW": -0.12}, "Zr-rich (where Si vacancies cost nothing)": {"r²SCAN": -1.07, "PBEsol": -1.12, "RPBE": -1.05, "optB86b-vdW": -1.13}, "Si-rich": {"r²SCAN": -0.27, "PBEsol": 0.02, "RPBE": -0.22, "optB86b-vdW": -0.12}}, "agreement": "r²SCAN, PBEsol, RPBE and optB86b-vdW put its value against pure Si from -0.27 to 0.02 eV, a spread of 107% of r²SCAN's value, and differ on its sign.", "in r²SCAN": {"guest's nearest atoms' distances, Å": {"Si": [2.5, 2.5, 2.5, 2.5], "Zr": [2.85, 2.85, 2.87, 2.87]}, "guest's Bader charge, e": -1.38, "guest's Bader volume, Å³": 21.3, "guest's moment, μB": 0.0, "relaxation volume, Å³": 1.3, "those distances in the perfect crystal, Å": {"Si": [2.6, 2.6, 2.6, 2.6], "Zr": [2.82, 2.82, 2.82, 2.82]}, "guest's distance from the site, Å": 0.0, "largest move of a host atom, Å": 0.1, "strain energy of the fixed cell, eV": 0.0, "atoms around the guest (x y z from it, Å)": "Si -1.78 -0.02 1.76; Si -1.78 -0.02 -1.76; Si 1.78 -0.02 1.76; Si 1.78 -0.02 -1.76; Zr 1.88 2.14 0.00; Zr -1.88 2.14 0.00; Zr 0.00 -2.17 -1.88; Zr 0.00 -2.17 1.88; Si 0.00 2.85 -1.83; Si 0.00 2.85 1.83; Si -1.82 -2.86 0.00; Si 1.82 -2.86 0.00", "each Wyckoff site's energy over the lowest, with the quicker settings, eV": [["4c", 0.56], ["4c", 0.0]]}}, "added, as an interstitial": {"solution energy, eV": {"r²SCAN": -1.25, "PBEsol": -0.85, "RPBE": -0.97, "optB86b-vdW": -0.82}, "agreement": "r²SCAN, PBEsol, RPBE and optB86b-vdW put it from -1.25 to -0.82 eV, a spread of 34% of r²SCAN's value.", "in r²SCAN": {"form": "The guest lies off the sites, 1.99 Å from the nearest.", "guest's nearest atoms' distances, Å": {"Si": [2.31, 2.32, 2.32, 2.32, 2.32], "Zr": [2.95, 3.0, 3.0, 3.0, 3.0]}, "guest's Bader charge, e": -2.99, "guest's Bader volume, Å³": 23.6, "guest's moment, μB": 0.0, "relaxation volume, Å³": 18.1, "atoms around the guest (x y z from it, Å)": "Si 0.00 2.31 0.00; Si 0.00 -0.81 -2.17; Si 0.00 -0.81 2.17; Si -2.16 -0.83 0.00; Si 2.16 -0.83 0.00; Zr 0.00 -2.95 0.00; Zr -1.88 1.38 -1.88; Zr 1.88 1.38 -1.88; Zr -1.88 1.38 1.88; Zr 1.88 1.38 1.88", "strain energy of the fixed cell, eV": 0.07}}}, "compared": {"Zr-rich (where Si vacancies cost nothing)": {"lowest of these sites": {"r²SCAN": "interstitial", "PBEsol": "Si site", "RPBE": "Si site", "optB86b-vdW": "Si site"}, "each route's highest saddle over the guest on its lowest site, eV": {"as an interstitial": {"r²SCAN": 3.39, "PBEsol": 3.42, "RPBE": 3.18, "optB86b-vdW": 3.47}, "by Zr vacancies": {"r²SCAN": 9.94, "PBEsol": 11.09, "RPBE": 9.59, "optB86b-vdW": 10.67}, "by Si vacancies": {"r²SCAN": 1.94, "PBEsol": 1.88, "RPBE": 1.64, "optB86b-vdW": 1.74}}, "lowest of these routes": {"r²SCAN": "by Si vacancies", "PBEsol": "by Si vacancies", "RPBE": "by Si vacancies", "optB86b-vdW": "by Si vacancies"}}, "Si-rich": {"lowest of these sites": {"r²SCAN": "interstitial", "PBEsol": "interstitial", "RPBE": "interstitial", "optB86b-vdW": "interstitial"}, "each route's highest saddle over the guest on its lowest site, eV": {"as an interstitial": {"r²SCAN": 3.39, "PBEsol": 3.15, "RPBE": 3.1, "optB86b-vdW": 3.17}, "by Zr vacancies": {"r²SCAN": 6.77, "PBEsol": 6.26, "RPBE": 6.19, "optB86b-vdW": 6.35}, "by Si vacancies": {"r²SCAN": 3.52, "PBEsol": 3.89, "RPBE": 3.22, "optB86b-vdW": 3.45}}, "lowest of these routes": {"r²SCAN": "as an interstitial", "PBEsol": "as an interstitial", "RPBE": "as an interstitial", "optB86b-vdW": "as an interstitial"}}}, "notes_on_the_results": {"doubts": ["The route by Zr vacancies has doubts, which its own record lists."]}, "run_times": ["r²SCAN relaxation of the perfect supercell, in our DFT code (120 atoms): 83 s on 16 vCPUs (AMD EPYC).", "r²SCAN single points at the full cutoff, on the fine mesh with a search for lower electronic states, and on the coarse mesh, in our DFT code, 11 runs (120 to 121 atoms): 34 to 51 s each on one H100.", "single points in PBEsol, RPBE, optB86b-vdW, in our DFT code, 4 runs (120 to 121 atoms): 11 to 43 s each on one H100.", "relaxations of a reference crystal or molecule in each functional, in our DFT code, 8 runs (1 to 8 atoms): 8 to 342 s each on 8 vCPUs (AMD EPYC, Intel Xeon, Intel Xeon Platinum 8259CL).", "a search for single sites' forms with the learned potential PET-MAD-S 1.6, which only proposes structures, 2 runs (120 atoms): 95 to 96 s each on 4 vCPUs (Intel Xeon).", "r²SCAN relaxations of one site, in our DFT code, 2 runs (120 atoms): 182 to 401 s each on 8 vCPUs (AMD EPYC 9755).", "a search for forms and paths with the learned potential PET-MAD-S 1.6, which only proposes structures (121 atoms): 1,757 s on 8 vCPUs (AMD EPYC).", "a stretch of the search for the lowest path, which is many r²SCAN relaxations and elastic bands, in our DFT code, 2 runs (121 atoms): 301 to 422 s each on one H100.", "a search for forms and paths with the learned potential PET-OMat-S 1.0, which only proposes structures (121 atoms): 1,843 s on 8 vCPUs (AMD EPYC)."]}